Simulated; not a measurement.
{"material": "amorphous Hf₀.₈Al₀.₂O₁.₆₃N₀.₁₈ on 4H-SiC", "family": "amorphous insulators on GaN and silicon carbide", "design": {"channel": "4H-SiC", "host": "Hf", "guest": "Al", "share": 0.2, "nitrogen": 0.1}, "what": "one periodic stack of amorphous Hf₀.₈Al₀.₂O₁.₆₃N₀.₁₈ and 4H-SiC(0001), with two interfaces", "formula": "Al7Hf28C120H24N7O68Si120", "method": "Quenched from the melt with the learned potential PET-MAD, and partly relaxed in r²SCAN with the channel's inner planes held. The barriers use this stack's line-up, HSE06 edges for the channel, and dielectric-dependent PBE0 edges for the vibrating glass. The channel is two mirrored halves, whose backs are capped with hydrogen and face each other across a gap.", "check_against_measurements": {"summary": "Barriers for holes were compared with 18 photoemission values from three groups, mostly of simple oxides on GaN. A change of insulator within one group's values was 0.63 eV off, against 1.03 eV for predicting no change, but among the metal oxides alone it was hardly better than predicting no change. Barriers for electrons failed the same check (1.6 eV off, no better than no change), and oxynitrides, the interface's own dipole and the other properties are unchecked.", "properties": {"barrier for holes": {"bar": "missed, with an error in a change of 0.63 eV, where 0.5 was allowed and predicting no change gives 1.03", "least_change_taken_as_resolved": "0.65 eV"}}, "failed": {"barrier for electrons": "an error in a change of 1.63 eV, against a bar of 0.50 and 1.60 for predicting no change"}}, "known_limit": "Against 12 measured cases on GaN and SiC, ten of this method's conduction edges were within about 0.8 eV, as often high as low. MgO's was about 3 eV too low, and that of an oxide of Al and Ti 1.5 eV too high. So a change in the barrier for electrons between insulators was no better than predicting none.", "caveats": ["By our own rule, a cell is partly crystallised if its cations' strongest Bragg peak is over half a perfect crystal's. Glassy ones have 0.15 to 0.4 of it, and some lie between.", "The hybrid's gaps of these glasses can miss those of real films by about 2 eV either way. Silica's is 9.9 eV against a measured 8.9 (Afanas'ev and Stesmans, 2000), and MgO's barriers on GaN are 2.3 eV for holes and 0.1 for electrons, against a measured 1.2 and 2.8 (Supardan and colleagues, 2019)."], "against_photoemission": "This very pair wasn't compared. In the check's HfO₂ on 4H-SiC, the insulator's conduction edge over the channel's valence edge is 0.23 eV above one group's measured value, and the barrier for holes is 0.57 eV above one group's measured value. Nitrogen moves the valence edge, and this design may miss by another amount.", "quench_ps": 13.8, "partly_crystallised": false, "strongest_bragg_peak_of_the_cations": 0.337, "barriers_ev": {"electrons": 1.006, "holes": 1.245}, "r2scan_gap_at_one_k_point_ev": 3.092, "largest_force_left_ev_angstrom": 0.065, "structure_from_learned_potential": {"lattice_angstrom": [[9.228, 5.328, 0.0], [-9.228, 5.328, 0.0], [0.0, 0.0, 43.398]], "sites_fractional": [["Si", 0.9951, 0.4978, 0.6315], ["Si", 0.1661, 0.8374, 0.6314], ["Si", 0.0025, 0.004, 0.6333], ["Si", 0.1637, 0.3358, 0.6304], ["Si", 0.3297, 0.6679, 0.631], ["Si", 0.3316, 0.1685, 0.6301], ["Si", 0.4983, 0.502, 0.6311], ["Si", 0.6616, 0.8336, 0.633], ["Si", 0.4964, 0.0013, 0.6315], ["Si", 0.6642, 0.3376, 0.6305], ["Si", 0.8353, 0.6741, 0.6326], ["Si", 0.8302, 0.1681, 0.6327], ["C", 0.1628, 0.6667, 0.6176], ["C", 0.3327, 0.0023, 0.6166], ["C", 0.1654, 0.1695, 0.6169], ["C", 0.3316, 0.5026, 0.6171], ["C", 0.4967, 0.8348, 0.6173], ["C", 0.4981, 0.3352, 0.6164], ["C", 0.6661, 0.6698, 0.6175], ["C", 0.8321, 0.0009, 0.6193], ["C", 0.664, 0.1685, 0.6177], ["C", 0.8322, 0.5038, 0.6174], ["C", 0.0002, 0.838, 0.6172], ["C", 0.9962, 0.333, 0.6167], ["Si", 0.1658, 0.6665, 0.5736], ["Si", 0.3333, 0.0003, 0.5732], ["Si", 0.166, 0.1667, 0.5734], ["Si", 0.3332, 0.5007, 0.5734], ["Si", 0.4994, 0.8335, 0.5736], ["Si", 0.4998, 0.3337, 0.5731], ["Si", 0.6669, 0.6676, 0.5739], ["Si", 0.8333, 0.9999, 0.5745], ["Si", 0.6662, 0.1668, 0.5737], ["Si", 0.8333, 0.5009, 0.5736], ["Si", 0.9997, 0.8343, 0.5738], ["Si", 0.999, 0.3329, 0.5734], ["C", 0.1667, 0.5, 0.5591], ["C", 0.3333, 0.8333, 0.5591], ["C", 0.1667, 1.0, 0.5591], ["C", 0.3333, 0.3333, 0.5591], ["C", 0.5, 0.6667, 0.5591], ["C", 0.5, 0.1667, 0.5591], ["C", 0.6667, 0.5, 0.5591], ["C", 0.8333, 0.8333, 0.5591], ["C", 0.6667, 1.0, 0.5591], ["C", 0.8333, 0.3333, 0.5591], ["C", 0.0, 0.6667, 0.5591], ["C", 0.0, 0.1667, 0.5591], ["Si", 0.1667, 0.5, 0.5154], ["Si", 0.3333, 0.8333, 0.5154], ["Si", 0.1667, 1.0, 0.5154], ["Si", 0.3333, 0.3333, 0.5154], ["Si", 0.5, 0.6667, 0.5154], ["Si", 0.5, 0.1667, 0.5154], ["Si", 0.6667, 0.5, 0.5154], ["Si", 0.8333, 0.8333, 0.5154], ["Si", 0.6667, 1.0, 0.5154], ["Si", 0.8333, 0.3333, 0.5154], ["Si", 0.0, 0.6667, 0.5154], ["Si", 0.0, 0.1667, 0.5154], ["C", 0.1667, 0.6667, 0.5009], ["C", 0.3333, 0.0, 0.5009], ["C", 0.1667, 0.1667, 0.5009], ["C", 0.3333, 0.5, 0.5009], ["C", 0.5, 0.8333, 0.5009], ["C", 0.5, 0.3333, 0.5009], ["C", 0.6667, 0.6667, 0.5009], ["C", 0.8333, 0.0, 0.5009], ["C", 0.6667, 0.1667, 0.5009], ["C", 0.8333, 0.5, 0.5009], ["C", 0.0, 0.8333, 0.5009], ["C", 0.0, 0.3333, 0.5009], ["Si", 0.1667, 0.6667, 0.4574], ["Si", 0.3333, 0.0, 0.4574], ["Si", 0.1667, 0.1667, 0.4574], ["Si", 0.3333, 0.5, 0.4574], ["Si", 0.5, 0.8333, 0.4574], ["Si", 0.5, 0.3333, 0.4574], ["Si", 0.6667, 0.6667, 0.4574], ["Si", 0.8333, 0.0, 0.4574], ["Si", 0.6667, 0.1667, 0.4574], ["Si", 0.8333, 0.5, 0.4574], ["Si", 0.0, 0.8333, 0.4574], ["Si", 0.0, 0.3333, 0.4574], ["C", 1.0, 0.5, 0.443], ["C", 0.1667, 0.8333, 0.443], ["C", 0.0, 0.0, 0.443], ["C", 0.1667, 0.3333, 0.443], ["C", 0.3333, 0.6667, 0.443], ["C", 0.3333, 0.1667, 0.443], ["C", 0.5, 0.5, 0.443], ["C", 0.6667, 0.8333, 0.443], ["C", 0.5, 1.0, 0.443], ["C", 0.6667, 0.3333, 0.443], ["C", 0.8333, 0.6667, 0.443], ["C", 0.8333, 0.1667, 0.443], ["Si", 1.0, 0.5, 0.3994], ["Si", 0.1667, 0.8333, 0.3994], ["Si", 0.0, 0.0, 0.3994], ["Si", 0.1667, 0.3333, 0.3994], ["Si", 0.3333, 0.6667, 0.3994], ["Si", 0.3333, 0.1667, 0.3994], ["Si", 0.5, 0.5, 0.3994], ["Si", 0.6667, 0.8333, 0.3994], ["Si", 0.5, 1.0, 0.3994], ["Si", 0.6667, 0.3333, 0.3994], ["Si", 0.8333, 0.6667, 0.3994], ["Si", 0.8333, 0.1667, 0.3994], ["C", 0.1667, 0.6667, 0.3849], ["C", 0.3333, 0.0, 0.3849], ["C", 0.1667, 0.1667, 0.3849], ["C", 0.3333, 0.5, 0.3849], ["C", 0.5, 0.8333, 0.3849], ["C", 0.5, 0.3333, 0.3849], ["C", 0.6667, 0.6667, 0.3849], ["C", 0.8333, 0.0, 0.3849], ["C", 0.6667, 0.1667, 0.3849], ["C", 0.8333, 0.5, 0.3849], ["C", 0.0, 0.8333, 0.3849], ["C", 0.0, 0.3333, 0.3849], ["H", 0.1667, 0.6667, 0.3602], ["H", 0.3333, 0.0, 0.3602], ["H", 0.1667, 0.1667, 0.3602], ["H", 0.3333, 0.5, 0.3602], ["H", 0.5, 0.8333, 0.3602], ["H", 0.5, 0.3333, 0.3602], ["H", 0.6667, 0.6667, 0.3602], ["H", 0.8333, 0.0, 0.3602], ["H", 0.6667, 0.1667, 0.3602], ["H", 0.8333, 0.5, 0.3602], ["H", 0.0, 0.8333, 0.3602], ["H", 0.0, 0.3333, 0.3602], ["Si", 0.0027, 0.5053, 0.9995], ["Si", 0.1727, 0.8425, 0.0026], ["Si", 0.9984, 0.0026, 0.9991], ["Si", 0.1692, 0.3333, 0.9979], ["Si", 0.3347, 0.6692, 0.9996], ["Si", 0.3378, 0.17, 0.0001], ["Si", 0.5042, 0.503, 0.9999], ["Si", 0.6644, 0.8358, 0.0022], ["Si", 0.5037, 0.0047, 0.0014], ["Si", 0.6704, 0.3363, 0.9985], ["Si", 0.8378, 0.6717, 0.0003], ["Si", 0.8379, 0.1758, 0.9975], ["C", 0.1683, 0.6706, 0.0142], ["C", 0.3379, 0.0064, 0.0159], ["C", 0.1679, 0.167, 0.0134], ["C", 0.3345, 0.501, 0.0132], ["C", 0.4996, 0.8349, 0.0158], ["C", 0.5037, 0.3357, 0.0141], ["C", 0.6704, 0.6708, 0.0144], ["C", 0.8336, 0.0056, 0.0134], ["C", 0.6723, 0.1724, 0.0139], ["C", 0.8351, 0.5034, 0.0138], ["C", 0.0019, 0.8385, 0.0147], ["C", 0.0043, 0.3383, 0.0131], ["Si", 0.1669, 0.6669, 0.058], ["Si", 0.3342, 0.0015, 0.0587], ["Si", 0.1668, 0.1666, 0.0575], ["Si", 0.3331, 0.4998, 0.0574], ["Si", 0.4997, 0.8333, 0.0586], ["Si", 0.5007, 0.3334, 0.0578], ["Si", 0.6672, 0.6671, 0.0582], ["Si", 0.8335, 0.0017, 0.0577], ["Si", 0.6683, 0.1681, 0.0576], ["Si", 0.8334, 0.5002, 0.0577], ["Si", 0.0001, 0.8345, 0.0583], ["Si", 0.0007, 0.3341, 0.0573], ["C", 0.1667, 0.5, 0.0724], ["C", 0.3333, 0.8333, 0.0724], ["C", 0.1667, 1.0, 0.0724], ["C", 0.3333, 0.3333, 0.0724], ["C", 0.5, 0.6667, 0.0724], ["C", 0.5, 0.1667, 0.0724], ["C", 0.6667, 0.5, 0.0724], ["C", 0.8333, 0.8333, 0.0724], ["C", 0.6667, 1.0, 0.0724], ["C", 0.8333, 0.3333, 0.0724], ["C", 0.0, 0.6667, 0.0724], ["C", 0.0, 0.1667, 0.0724], ["Si", 0.1667, 0.5, 0.116], ["Si", 0.3333, 0.8333, 0.116], ["Si", 0.1667, 1.0, 0.116], ["Si", 0.3333, 0.3333, 0.116], ["Si", 0.5, 0.6667, 0.116], ["Si", 0.5, 0.1667, 0.116], ["Si", 0.6667, 0.5, 0.116], ["Si", 0.8333, 0.8333, 0.116], ["Si", 0.6667, 1.0, 0.116], ["Si", 0.8333, 0.3333, 0.116], ["Si", 0.0, 0.6667, 0.116], ["Si", 0.0, 0.1667, 0.116], ["C", 0.1667, 0.6667, 0.1306], ["C", 0.3333, 0.0, 0.1306], ["C", 0.1667, 0.1667, 0.1306], ["C", 0.3333, 0.5, 0.1306], ["C", 0.5, 0.8333, 0.1306], ["C", 0.5, 0.3333, 0.1306], ["C", 0.6667, 0.6667, 0.1306], ["C", 0.8333, 0.0, 0.1306], ["C", 0.6667, 0.1667, 0.1306], ["C", 0.8333, 0.5, 0.1306], ["C", 0.0, 0.8333, 0.1306], ["C", 0.0, 0.3333, 0.1306], ["Si", 0.1667, 0.6667, 0.1741], ["Si", 0.3333, 0.0, 0.1741], ["Si", 0.1667, 0.1667, 0.1741], ["Si", 0.3333, 0.5, 0.1741], ["Si", 0.5, 0.8333, 0.1741], ["Si", 0.5, 0.3333, 0.1741], ["Si", 0.6667, 0.6667, 0.1741], ["Si", 0.8333, 0.0, 0.1741], ["Si", 0.6667, 0.1667, 0.1741], ["Si", 0.8333, 0.5, 0.1741], ["Si", 0.0, 0.8333, 0.1741], ["Si", 0.0, 0.3333, 0.1741], ["C", 1.0, 0.5, 0.1884], ["C", 0.1667, 0.8333, 0.1884], ["C", 0.0, 0.0, 0.1884], ["C", 0.1667, 0.3333, 0.1884], ["C", 0.3333, 0.6667, 0.1884], ["C", 0.3333, 0.1667, 0.1884], ["C", 0.5, 0.5, 0.1884], ["C", 0.6667, 0.8333, 0.1884], ["C", 0.5, 1.0, 0.1884], ["C", 0.6667, 0.3333, 0.1884], ["C", 0.8333, 0.6667, 0.1884], ["C", 0.8333, 0.1667, 0.1884], ["Si", 1.0, 0.5, 0.2321], ["Si", 0.1667, 0.8333, 0.2321], ["Si", 0.0, 0.0, 0.2321], ["Si", 0.1667, 0.3333, 0.2321], ["Si", 0.3333, 0.6667, 0.2321], ["Si", 0.3333, 0.1667, 0.2321], ["Si", 0.5, 0.5, 0.2321], ["Si", 0.6667, 0.8333, 0.2321], ["Si", 0.5, 1.0, 0.2321], ["Si", 0.6667, 0.3333, 0.2321], ["Si", 0.8333, 0.6667, 0.2321], ["Si", 0.8333, 0.1667, 0.2321], ["C", 0.1667, 0.6667, 0.2466], ["C", 0.3333, 0.0, 0.2466], ["C", 0.1667, 0.1667, 0.2466], ["C", 0.3333, 0.5, 0.2466], ["C", 0.5, 0.8333, 0.2466], ["C", 0.5, 0.3333, 0.2466], ["C", 0.6667, 0.6667, 0.2466], ["C", 0.8333, 0.0, 0.2466], ["C", 0.6667, 0.1667, 0.2466], ["C", 0.8333, 0.5, 0.2466], ["C", 0.0, 0.8333, 0.2466], ["C", 0.0, 0.3333, 0.2466], ["H", 0.1667, 0.6667, 0.2713], ["H", 0.3333, 0.0, 0.2713], ["H", 0.1667, 0.1667, 0.2713], ["H", 0.3333, 0.5, 0.2713], ["H", 0.5, 0.8333, 0.2713], ["H", 0.5, 0.3333, 0.2713], ["H", 0.6667, 0.6667, 0.2713], ["H", 0.8333, 0.0, 0.2713], ["H", 0.6667, 0.1667, 0.2713], ["H", 0.8333, 0.5, 0.2713], ["H", 0.0, 0.8333, 0.2713], ["H", 0.0, 0.3333, 0.2713], ["O", 0.6801, 0.3375, 0.9602], ["O", 0.6623, 0.6855, 0.9022], ["O", 0.7677, 0.4609, 0.8501], ["Al", 0.9484, 0.1493, 0.8205], ["Hf", 0.0611, 0.7281, 0.8174], ["Hf", 0.0219, 0.8031, 0.7019], ["O", 0.9606, 0.3694, 0.7317], ["O", 0.1978, 0.0169, 0.7211], ["Hf", 0.7963, 0.6175, 0.8795], ["Al", 0.0452, 0.2746, 0.7531], ["Hf", 0.7886, 0.3016, 0.7001], ["O", 0.7965, 0.4092, 0.7816], ["O", 0.8972, 0.2862, 0.8364], ["O", 0.9466, 0.7966, 0.9094], ["O", 0.5021, 0.4967, 0.6684], ["O", 0.0074, 0.3243, 0.9025], ["O", 0.6562, 0.6311, 0.8431], ["O", 0.9893, 0.4792, 0.6696], ["O", 0.6859, 0.8167, 0.7836], ["Hf", 0.4023, 0.4552, 0.7463], ["Hf", 0.46, 0.5757, 0.8707], ["O", 0.3126, 0.4946, 0.8364], ["N", 0.0806, 0.6598, 0.722], ["Al", 0.7305, 0.7941, 0.7446], ["Al", 0.5954, 0.915, 0.7744], ["Hf", 0.4274, 0.0326, 0.8111], ["O", 0.4859, 0.9946, 0.6702], ["O", 0.3443, 0.6829, 0.9621], ["O", 0.1583, 0.8684, 0.7781], ["O", 0.8566, 0.2003, 0.959], ["N", 0.9518, 0.7925, 0.8506], ["O", 0.3803, 0.4226, 0.9031], ["Hf", 0.5896, 0.2637, 0.8676], ["Hf", 0.0293, 0.1762, 0.9277], ["Hf", 0.0387, 0.6995, 0.9346], ["O", 0.8202, 0.1776, 0.6702], ["O", 0.905, 0.8297, 0.7365], ["N", 0.491, 0.4554, 0.7866], ["Hf", 0.1728, 0.1918, 0.6983], ["Al", 0.4942, 0.8364, 0.947], ["O", 0.1799, 0.8598, 0.9646], ["O", 0.8552, 0.6903, 0.962], ["O", 0.7113, 0.1973, 0.8955], ["O", 0.1707, 0.8463, 0.6686], ["N", 0.2448, 0.9037, 0.8406], ["Hf", 0.4894, 0.8295, 0.6996], ["O", 0.1154, 0.2424, 0.8401], ["O", 0.9742, 0.9975, 0.9609], ["O", 0.8492, 0.6716, 0.7972], ["Hf", 0.1286, 0.0422, 0.7673], ["O", 0.9975, 0.516, 0.9611], ["O", 0.3805, 0.9141, 0.7244], ["O", 0.3938, 0.294, 0.7211], ["O", 0.6378, 0.896, 0.7344], ["Hf", 0.155, 0.5272, 0.7005], ["O", 0.3294, 0.1668, 0.6682], ["Hf", 0.8087, 0.8196, 0.8212], ["O", 0.2008, 0.2847, 0.7749], ["O", 0.6504, 0.4208, 0.9034], ["N", 0.8428, 0.6833, 0.6723], ["O", 0.3495, 0.1697, 0.9613], ["Hf", 0.4735, 0.3545, 0.93], ["O", 0.5172, 0.5005, 0.9629], ["O", 0.6007, 0.2486, 0.8188], ["Hf", 0.4128, 0.0975, 0.704], ["O", 0.6345, 0.8287, 0.6703], ["O", 0.485, 0.8904, 0.9089], ["O", 0.9836, 0.0055, 0.8004], ["Hf", 0.8294, 0.3424, 0.9281], ["Hf", 0.6694, 0.4708, 0.8086], ["O", 0.9203, 0.2177, 0.7839], ["O", 0.6027, 0.6191, 0.7288], ["O", 0.1974, 0.3844, 0.7242], ["O", 0.4115, 0.8484, 0.7871], ["Hf", 0.3209, 0.7863, 0.8707], ["O", 0.7916, 0.4799, 0.7228], ["O", 0.9233, 0.5382, 0.9049], ["O", 0.6404, 0.0774, 0.7915], ["O", 0.3473, 0.6547, 0.7307], ["O", 0.6641, 0.3483, 0.6692], ["O", 0.0302, 0.119, 0.734], ["O", 0.4286, 0.1632, 0.9029], ["O", 0.123, 0.0978, 0.9009], ["Hf", 0.6681, 0.9939, 0.877], ["O", 0.6083, 0.1817, 0.7214], ["O", 0.1622, 0.3098, 0.9606], ["O", 0.8161, 0.999, 0.9105], ["O", 0.8031, 0.9954, 0.8423], ["Al", 0.9307, 0.5126, 0.7522], ["O", 0.0259, 0.0177, 0.6713], ["Hf", 0.1229, 0.9366, 0.8769], ["Hf", 0.3586, 0.0063, 0.9344], ["Hf", 0.3189, 0.3229, 0.8161], ["O", 0.3153, 0.134, 0.7953], ["O", 0.466, 0.3496, 0.8489], ["Hf", 0.7982, 0.8262, 0.9333], ["O", 0.6473, 0.8275, 0.9631], ["O", 0.3219, 0.6658, 0.6701], ["O", 0.5205, 0.0394, 0.8547], ["O", 0.277, 0.5906, 0.8864], ["O", 0.5184, 0.7909, 0.8595], ["O", 0.1611, 0.339, 0.6685], ["O", 0.0783, 0.5958, 0.7814], ["Al", 0.7825, 0.2568, 0.8017], ["Hf", 0.1033, 0.4213, 0.8597], ["N", 0.5014, 0.9973, 0.9628], ["Hf", 0.2419, 0.755, 0.7555], ["Hf", 0.6706, 0.5303, 0.695], ["N", 0.2091, 0.8371, 0.9046], ["O", 0.119, 0.6143, 0.8459]]}, "structure_after_r2scan": {"lattice_angstrom": [[9.228, 5.328, 0.0], [-9.228, 5.328, 0.0], [0.0, 0.0, 43.398]], "sites_fractional": [["Si", 0.997, 0.4948, 0.6317], ["Si", 0.1606, 0.8315, 0.6325], ["Si", 0.998, 0.9989, 0.6318], ["Si", 0.1633, 0.3316, 0.6306], ["Si", 0.3303, 0.6655, 0.6308], ["Si", 0.3309, 0.165, 0.631], ["Si", 0.4975, 0.4991, 0.631], ["Si", 0.6618, 0.8308, 0.6322], ["Si", 0.4957, 0.9972, 0.6314], ["Si", 0.6635, 0.331, 0.6307], ["Si", 0.8296, 0.6652, 0.6321], ["Si", 0.8305, 0.1643, 0.6316], ["C", 0.1629, 0.6648, 0.6179], ["C", 0.3296, 0.9975, 0.6175], ["C", 0.1652, 0.1659, 0.6169], ["C", 0.3306, 0.4992, 0.6171], ["C", 0.4964, 0.832, 0.617], ["C", 0.4976, 0.3315, 0.6168], ["C", 0.6639, 0.6662, 0.617], ["C", 0.8303, 0.9977, 0.618], ["C", 0.6631, 0.164, 0.6173], ["C", 0.8315, 0.4976, 0.6174], ["C", 0.9965, 0.8322, 0.6172], ["C", 0.997, 0.3303, 0.6166], ["Si", 0.1657, 0.6663, 0.5738], ["Si", 0.3324, 0.9993, 0.5737], ["Si", 0.1664, 0.1664, 0.5734], ["Si", 0.333, 0.5, 0.5735], ["Si", 0.4993, 0.833, 0.5735], ["Si", 0.4997, 0.3329, 0.5734], ["Si", 0.6665, 0.667, 0.5737], ["Si", 0.8328, 0.9993, 0.574], ["Si", 0.666, 0.1661, 0.5736], ["Si", 0.8332, 0.4995, 0.5737], ["Si", 0.9992, 0.8331, 0.5738], ["Si", 0.9993, 0.3327, 0.5734], ["C", 0.1667, 0.5, 0.5591], ["C", 0.3333, 0.8333, 0.5591], ["C", 0.1667, 1.0, 0.5591], ["C", 0.3333, 0.3333, 0.5591], ["C", 0.5, 0.6667, 0.5591], ["C", 0.5, 0.1667, 0.5591], ["C", 0.6667, 0.5, 0.5591], ["C", 0.8333, 0.8333, 0.5591], ["C", 0.6667, 1.0, 0.5591], ["C", 0.8333, 0.3333, 0.5591], ["C", 0.0, 0.6667, 0.5591], ["C", 0.0, 0.1667, 0.5591], ["Si", 0.1667, 0.5, 0.5154], ["Si", 0.3333, 0.8333, 0.5154], ["Si", 0.1667, 1.0, 0.5154], ["Si", 0.3333, 0.3333, 0.5154], ["Si", 0.5, 0.6667, 0.5154], ["Si", 0.5, 0.1667, 0.5154], ["Si", 0.6667, 0.5, 0.5154], ["Si", 0.8333, 0.8333, 0.5154], ["Si", 0.6667, 1.0, 0.5154], ["Si", 0.8333, 0.3333, 0.5154], ["Si", 0.0, 0.6667, 0.5154], ["Si", 0.0, 0.1667, 0.5154], ["C", 0.1667, 0.6667, 0.5009], ["C", 0.3333, 0.0, 0.5009], ["C", 0.1667, 0.1667, 0.5009], ["C", 0.3333, 0.5, 0.5009], ["C", 0.5, 0.8333, 0.5009], ["C", 0.5, 0.3333, 0.5009], ["C", 0.6667, 0.6667, 0.5009], ["C", 0.8333, 0.0, 0.5009], ["C", 0.6667, 0.1667, 0.5009], ["C", 0.8333, 0.5, 0.5009], ["C", 0.0, 0.8333, 0.5009], ["C", 0.0, 0.3333, 0.5009], ["Si", 0.1667, 0.6667, 0.4574], ["Si", 0.3333, 0.0, 0.4574], ["Si", 0.1667, 0.1667, 0.4574], ["Si", 0.3333, 0.5, 0.4574], ["Si", 0.5, 0.8333, 0.4574], ["Si", 0.5, 0.3333, 0.4574], ["Si", 0.6667, 0.6667, 0.4574], ["Si", 0.8333, 0.0, 0.4574], ["Si", 0.6667, 0.1667, 0.4574], ["Si", 0.8333, 0.5, 0.4574], ["Si", 0.0, 0.8333, 0.4574], ["Si", 0.0, 0.3333, 0.4574], ["C", 1.0, 0.5, 0.443], ["C", 0.1667, 0.8333, 0.443], ["C", 0.0, 0.0, 0.443], ["C", 0.1667, 0.3333, 0.443], ["C", 0.3333, 0.6667, 0.443], ["C", 0.3333, 0.1667, 0.443], ["C", 0.5, 0.5, 0.443], ["C", 0.6667, 0.8333, 0.443], ["C", 0.5, 1.0, 0.443], ["C", 0.6667, 0.3333, 0.443], ["C", 0.8333, 0.6667, 0.443], ["C", 0.8333, 0.1667, 0.443], ["Si", 1.0, 0.5, 0.3994], ["Si", 0.1667, 0.8333, 0.3994], ["Si", 0.0, 0.0, 0.3994], ["Si", 0.1667, 0.3333, 0.3994], ["Si", 0.3333, 0.6667, 0.3994], ["Si", 0.3333, 0.1667, 0.3994], ["Si", 0.5, 0.5, 0.3994], ["Si", 0.6667, 0.8333, 0.3994], ["Si", 0.5, 1.0, 0.3994], ["Si", 0.6667, 0.3333, 0.3994], ["Si", 0.8333, 0.6667, 0.3994], ["Si", 0.8333, 0.1667, 0.3994], ["C", 0.1667, 0.6667, 0.3849], ["C", 0.3333, 0.0, 0.3849], ["C", 0.1667, 0.1667, 0.3849], ["C", 0.3333, 0.5, 0.3849], ["C", 0.5, 0.8333, 0.3849], ["C", 0.5, 0.3333, 0.3849], ["C", 0.6667, 0.6667, 0.3849], ["C", 0.8333, 0.0, 0.3849], ["C", 0.6667, 0.1667, 0.3849], ["C", 0.8333, 0.5, 0.3849], ["C", 0.0, 0.8333, 0.3849], ["C", 0.0, 0.3333, 0.3849], ["H", 0.1667, 0.6667, 0.3602], ["H", 0.3333, 0.0, 0.3602], ["H", 0.1667, 0.1667, 0.3602], ["H", 0.3333, 0.5, 0.3602], ["H", 0.5, 0.8333, 0.3602], ["H", 0.5, 0.3333, 0.3602], ["H", 0.6667, 0.6667, 0.3602], ["H", 0.8333, 0.0, 0.3602], ["H", 0.6667, 0.1667, 0.3602], ["H", 0.8333, 0.5, 0.3602], ["H", 0.0, 0.8333, 0.3602], ["H", 0.0, 0.3333, 0.3602], ["Si", 0.0024, 0.5015, 0.9999], ["Si", 0.1709, 0.8397, 0.0029], ["Si", 0.9988, 0.9994, 0.9995], ["Si", 0.1688, 0.3305, 0.9981], ["Si", 0.3344, 0.6664, 0.9995], ["Si", 0.3378, 0.1696, 0.0007], ["Si", 0.5049, 0.5011, 0.9999], ["Si", 0.6661, 0.8332, 0.0018], ["Si", 0.5031, 0.0011, 0.0005], ["Si", 0.6705, 0.3335, 0.999], ["Si", 0.8385, 0.6682, 0.0004], ["Si", 0.8383, 0.1727, 0.9974], ["C", 0.1684, 0.6686, 0.0142], ["C", 0.338, 0.0043, 0.0156], ["C", 0.1678, 0.1649, 0.0138], ["C", 0.3348, 0.499, 0.0131], ["C", 0.5006, 0.8328, 0.0153], ["C", 0.5042, 0.3345, 0.0144], ["C", 0.671, 0.6686, 0.0144], ["C", 0.834, 0.0032, 0.0134], ["C", 0.6712, 0.1686, 0.0137], ["C", 0.8353, 0.5004, 0.0141], ["C", 0.0015, 0.8357, 0.0152], ["C", 0.0043, 0.3356, 0.0134], ["Si", 0.1668, 0.6664, 0.058], ["Si", 0.3344, 0.0012, 0.0585], ["Si", 0.1667, 0.1661, 0.0576], ["Si", 0.3331, 0.4994, 0.0573], ["Si", 0.4999, 0.8331, 0.0583], ["Si", 0.5008, 0.3332, 0.0579], ["Si", 0.6674, 0.6667, 0.058], ["Si", 0.8333, 0.0012, 0.0576], ["Si", 0.6679, 0.1671, 0.0575], ["Si", 0.8333, 0.4997, 0.0578], ["Si", 0.9999, 0.8339, 0.0584], ["Si", 0.0006, 0.3336, 0.0573], ["C", 0.1667, 0.5, 0.0724], ["C", 0.3333, 0.8333, 0.0724], ["C", 0.1667, 1.0, 0.0724], ["C", 0.3333, 0.3333, 0.0724], ["C", 0.5, 0.6667, 0.0724], ["C", 0.5, 0.1667, 0.0724], ["C", 0.6667, 0.5, 0.0724], ["C", 0.8333, 0.8333, 0.0724], ["C", 0.6667, 1.0, 0.0724], ["C", 0.8333, 0.3333, 0.0724], ["C", 0.0, 0.6667, 0.0724], ["C", 0.0, 0.1667, 0.0724], ["Si", 0.1667, 0.5, 0.116], ["Si", 0.3333, 0.8333, 0.116], ["Si", 0.1667, 1.0, 0.116], ["Si", 0.3333, 0.3333, 0.116], ["Si", 0.5, 0.6667, 0.116], ["Si", 0.5, 0.1667, 0.116], ["Si", 0.6667, 0.5, 0.116], ["Si", 0.8333, 0.8333, 0.116], ["Si", 0.6667, 1.0, 0.116], ["Si", 0.8333, 0.3333, 0.116], ["Si", 0.0, 0.6667, 0.116], ["Si", 0.0, 0.1667, 0.116], ["C", 0.1667, 0.6667, 0.1306], ["C", 0.3333, 0.0, 0.1306], ["C", 0.1667, 0.1667, 0.1306], ["C", 0.3333, 0.5, 0.1306], ["C", 0.5, 0.8333, 0.1306], ["C", 0.5, 0.3333, 0.1306], ["C", 0.6667, 0.6667, 0.1306], ["C", 0.8333, 0.0, 0.1306], ["C", 0.6667, 0.1667, 0.1306], ["C", 0.8333, 0.5, 0.1306], ["C", 0.0, 0.8333, 0.1306], ["C", 0.0, 0.3333, 0.1306], ["Si", 0.1667, 0.6667, 0.1741], ["Si", 0.3333, 0.0, 0.1741], ["Si", 0.1667, 0.1667, 0.1741], ["Si", 0.3333, 0.5, 0.1741], ["Si", 0.5, 0.8333, 0.1741], ["Si", 0.5, 0.3333, 0.1741], ["Si", 0.6667, 0.6667, 0.1741], ["Si", 0.8333, 0.0, 0.1741], ["Si", 0.6667, 0.1667, 0.1741], ["Si", 0.8333, 0.5, 0.1741], ["Si", 0.0, 0.8333, 0.1741], ["Si", 0.0, 0.3333, 0.1741], ["C", 1.0, 0.5, 0.1884], ["C", 0.1667, 0.8333, 0.1884], ["C", 0.0, 0.0, 0.1884], ["C", 0.1667, 0.3333, 0.1884], ["C", 0.3333, 0.6667, 0.1884], ["C", 0.3333, 0.1667, 0.1884], ["C", 0.5, 0.5, 0.1884], ["C", 0.6667, 0.8333, 0.1884], ["C", 0.5, 1.0, 0.1884], ["C", 0.6667, 0.3333, 0.1884], ["C", 0.8333, 0.6667, 0.1884], ["C", 0.8333, 0.1667, 0.1884], ["Si", 1.0, 0.5, 0.2321], ["Si", 0.1667, 0.8333, 0.2321], ["Si", 0.0, 0.0, 0.2321], ["Si", 0.1667, 0.3333, 0.2321], ["Si", 0.3333, 0.6667, 0.2321], ["Si", 0.3333, 0.1667, 0.2321], ["Si", 0.5, 0.5, 0.2321], ["Si", 0.6667, 0.8333, 0.2321], ["Si", 0.5, 1.0, 0.2321], ["Si", 0.6667, 0.3333, 0.2321], ["Si", 0.8333, 0.6667, 0.2321], ["Si", 0.8333, 0.1667, 0.2321], ["C", 0.1667, 0.6667, 0.2466], ["C", 0.3333, 0.0, 0.2466], ["C", 0.1667, 0.1667, 0.2466], ["C", 0.3333, 0.5, 0.2466], ["C", 0.5, 0.8333, 0.2466], ["C", 0.5, 0.3333, 0.2466], ["C", 0.6667, 0.6667, 0.2466], ["C", 0.8333, 0.0, 0.2466], ["C", 0.6667, 0.1667, 0.2466], ["C", 0.8333, 0.5, 0.2466], ["C", 0.0, 0.8333, 0.2466], ["C", 0.0, 0.3333, 0.2466], ["H", 0.1667, 0.6667, 0.2713], ["H", 0.3333, 0.0, 0.2713], ["H", 0.1667, 0.1667, 0.2713], ["H", 0.3333, 0.5, 0.2713], ["H", 0.5, 0.8333, 0.2713], ["H", 0.5, 0.3333, 0.2713], ["H", 0.6667, 0.6667, 0.2713], ["H", 0.8333, 0.0, 0.2713], ["H", 0.6667, 0.1667, 0.2713], ["H", 0.8333, 0.5, 0.2713], ["H", 0.0, 0.8333, 0.2713], ["H", 0.0, 0.3333, 0.2713], ["O", 0.6787, 0.333, 0.9608], ["O", 0.6764, 0.6732, 0.9018], ["O", 0.7807, 0.4483, 0.8503], ["Al", 0.9617, 0.132, 0.8213], ["Hf", 0.0782, 0.7146, 0.8176], ["Hf", 0.9908, 0.7245, 0.7015], ["O", 0.9746, 0.3513, 0.7315], ["O", 0.2418, 0.0594, 0.7244], ["Hf", 0.8119, 0.608, 0.8794], ["Al", 0.0594, 0.258, 0.7535], ["Hf", 0.8081, 0.2997, 0.6995], ["O", 0.8132, 0.3936, 0.7807], ["O", 0.9086, 0.2679, 0.8373], ["O", 0.9594, 0.7896, 0.9099], ["O", 0.5003, 0.4941, 0.6683], ["O", 0.0209, 0.3136, 0.9021], ["O", 0.6716, 0.6187, 0.8431], ["O", 0.9987, 0.4804, 0.67], ["O", 0.7077, 0.8069, 0.7821], ["Hf", 0.4229, 0.4422, 0.7476], ["Hf", 0.4753, 0.5694, 0.8701], ["O", 0.326, 0.4776, 0.8366], ["N", 0.1019, 0.6342, 0.7231], ["Al", 0.7495, 0.7884, 0.7425], ["Al", 0.6132, 0.9023, 0.7741], ["Hf", 0.4472, 0.0196, 0.8115], ["O", 0.4883, 0.991, 0.6699], ["O", 0.3433, 0.6791, 0.9621], ["O", 0.1718, 0.8551, 0.7772], ["O", 0.855, 0.1943, 0.9592], ["N", 0.9675, 0.778, 0.8509], ["O", 0.4051, 0.4159, 0.9024], ["Hf", 0.605, 0.2507, 0.868], ["Hf", 0.0387, 0.1661, 0.9277], ["Hf", 0.0503, 0.6918, 0.9345], ["O", 0.8266, 0.1728, 0.6692], ["O", 0.9213, 0.812, 0.7339], ["N", 0.5062, 0.4429, 0.7882], ["Hf", 0.1548, 0.1616, 0.6969], ["Al", 0.4969, 0.8285, 0.9468], ["O", 0.1748, 0.8566, 0.965], ["O", 0.8575, 0.6824, 0.9622], ["O", 0.7262, 0.1843, 0.896], ["O", 0.149, 0.8297, 0.6701], ["N", 0.2599, 0.8892, 0.8406], ["Hf", 0.4988, 0.8283, 0.6993], ["O", 0.129, 0.2245, 0.8409], ["O", 0.9774, 0.9903, 0.9614], ["O", 0.8661, 0.6569, 0.7973], ["Hf", 0.147, 0.0312, 0.7676], ["O", 0.9975, 0.5082, 0.9616], ["O", 0.3894, 0.9132, 0.7245], ["O", 0.4741, 0.3222, 0.7213], ["O", 0.6505, 0.8864, 0.7338], ["Hf", 0.177, 0.5118, 0.7003], ["O", 0.3282, 0.1622, 0.6693], ["Hf", 0.8239, 0.8055, 0.8205], ["O", 0.2185, 0.265, 0.7745], ["O", 0.6755, 0.4077, 0.9049], ["N", 0.8226, 0.6528, 0.6711], ["O", 0.3523, 0.1727, 0.962], ["Hf", 0.4959, 0.353, 0.9311], ["O", 0.5212, 0.4981, 0.963], ["O", 0.6206, 0.2356, 0.8187], ["Hf", 0.4372, 0.1078, 0.7045], ["O", 0.6408, 0.8285, 0.6695], ["O", 0.5106, 0.864, 0.9077], ["O", 0.9994, 0.9919, 0.8011], ["Hf", 0.8319, 0.3366, 0.9282], ["Hf", 0.6871, 0.4564, 0.8085], ["O", 0.9414, 0.2082, 0.7851], ["O", 0.6159, 0.6116, 0.7298], ["O", 0.2164, 0.3656, 0.7245], ["O", 0.4299, 0.836, 0.7868], ["Hf", 0.3337, 0.772, 0.8711], ["O", 0.8238, 0.493, 0.7207], ["O", 0.9424, 0.5325, 0.9043], ["O", 0.6597, 0.0624, 0.7923], ["O", 0.3631, 0.6466, 0.729], ["O", 0.6593, 0.3277, 0.6697], ["O", 0.0263, 0.0972, 0.7346], ["O", 0.4457, 0.1587, 0.9042], ["O", 0.141, 0.0859, 0.9033], ["Hf", 0.6813, 0.9808, 0.8773], ["O", 0.6334, 0.1736, 0.7215], ["O", 0.1613, 0.3046, 0.961], ["O", 0.8329, 0.9903, 0.9101], ["O", 0.8166, 0.9766, 0.8427], ["Al", 0.9534, 0.4971, 0.7528], ["O", 0.0121, 0.0127, 0.6695], ["Hf", 0.1373, 0.927, 0.8767], ["Hf", 0.3522, 0.0071, 0.9363], ["Hf", 0.3336, 0.3054, 0.817], ["O", 0.3319, 0.1179, 0.7966], ["O", 0.4796, 0.3292, 0.8489], ["Hf", 0.8048, 0.8151, 0.9336], ["O", 0.6522, 0.8233, 0.9629], ["O", 0.3286, 0.6647, 0.6697], ["O", 0.5338, 0.0293, 0.8555], ["O", 0.2911, 0.5766, 0.8864], ["O", 0.5268, 0.7792, 0.8565], ["O", 0.1616, 0.3319, 0.6689], ["O", 0.0981, 0.5836, 0.782], ["Al", 0.7993, 0.2427, 0.802], ["Hf", 0.117, 0.406, 0.86], ["N", 0.4967, 0.9887, 0.9615], ["Hf", 0.2597, 0.7461, 0.7552], ["Hf", 0.6517, 0.4994, 0.6959], ["N", 0.2262, 0.8316, 0.9054], ["O", 0.1325, 0.5989, 0.8461]]}, "definitions": "The barrier for holes is the channel's valence edge less the insulator's, and that for electrons is the insulator's conduction edge less the channel's. By our own rule, the glass's valence edge passes over one filled level for every 20 anions, which in oxides usually puts it 0.2 to 0.7 eV under the highest, and with nitrogen can put it further. Its conduction edge passes over up to as many empty levels that are spread over fewer than ten atoms.", "run_times": ["r²SCAN and HSE06 on the channel's crystal (8 atoms): 8 s on 16 vCPUs (Intel Xeon).", "melt, quench and vibrations of the glass with PET-MAD, 6 runs (104 atoms): 1,847 to 2,560 s each on 4 vCPUs (AMD EPYC).", "r²SCAN relaxation of the glass in the DFT code, 6 runs (104 atoms): 311 to 890 s each on 16 vCPUs (Intel Xeon).", "levels of the glass in the DFT code, once with HSE06 and twice with dielectric-dependent PBE0, 6 runs (104 atoms): 558 to 690 s each on 16 vCPUs (Intel Xeon).", "melt and quench of the insulator on the channel with PET-MAD, 10 runs (278 atoms): 797 to 2,827 s each on 16 vCPUs (AMD EPYC, Intel Xeon).", "r²SCAN relaxation of the stack in the DFT code, 10 runs (374 atoms): 244 to 750 s each on 16 vCPUs (Intel Xeon)."]}